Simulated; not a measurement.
{"material": "amorphous Ga₀.₈Ge₀.₂O₁.₆ on Si", "family": "amorphous insulators on silicon, germanium and other cubic channels", "design": {"channel": "Si", "host": "Ga", "guest": "Ge", "share": 0.2, "nitrogen": 0}, "what": "one periodic stack of amorphous Ga₀.₈Ge₀.₂O₁.₆ and Si(001), with two interfaces", "formula": "Ga40Ge10O96Si88", "method": "A stack is periodic, with two abrupt interfaces on Si(001), and has no native oxide, interlayer, hydrogen or fixed charge. The insulator has just enough extra anions to take the electrons of the faces' cut bonds. The insulator was melted and quenched between the faces by the learned potential PET-MAD, with every mass set to 25 u, under restraints that keep the channel whole, its back bonds free of anions, the anions apart and the film unpolarised. Then r²SCAN relaxed it for up to about eight steps at one k-point, with the channel's inner planes held, and lined up the two sides by the potentials at their atoms. The insulator's edges are medians over 6 cells of the glass alone, which PET-MAD quenched and r²SCAN relaxed. They are from PBE0 with 1/ε∞ of exact exchange, in one snapshot of PET-MAD's zero-point and 300 K vibrations. The channel's edges are HSE06's at r²SCAN's lattice, with the valence edge raised as spin–orbit coupling raises r²SCAN's. The code is our DFT code, but for the channel's lattice and spin–orbit shift and the glass's ε∞, which are VASP's.", "check_against_measurements": {"summary": "This method failed its check, against internal photoemission from one group on 12 channels and photoemission from seven groups on silicon. Between channels, a change in the insulator's conduction edge over the channel's valence edge was 0.68 eV off (root mean square), where 0.5 was allowed and predicting no change gives 0.70. A change of insulator was 0.69 eV off for electrons, against 0.64, and 0.87 for holes, against 0.92. Without silica, both were about twice as far off as predicting no change. Against internal photoemission, the conduction edges of insulators other than silica lay 0.5 eV too low on silicon, on average, and 0.5 eV too high on germanium. Barriers for holes were 0.7 eV too high on average, and Al₂O₃'s and HfO₂'s on silicon 0.9 to 2.3 eV too high. Nine of the alloy channels weren't compared, SiGe among them. The channel's gap, which the barrier for electrons subtracts, is unchecked, as are the density, the permittivity and the bonds.", "properties": {}}, "caveats": ["The potential feels no long-range field, and it sets where the ions near the interface end up, and so the interface's dipole. Melting eight pairs again in r²SCAN moved their mean barriers by up to 0.7 eV, and the standard errors leave that out.", "A stack has a gap if r²SCAN gives it over 0.3 eV at its one k-point. The others are averaged in, and the mean is unsound if they are the majority.", "By our own rule, a cell is partly crystallised if its cations' strongest Bragg peak is over half a perfect crystal's. Glassy ones have 0.15 to 0.4 of it, and some lie between.", "The hybrid's gaps of these glasses can miss those of real films by about 2 eV either way. Silica's is 9.9 eV against a measured 8.9 (Afanas'ev and Stesmans, 2000)."], "this_stack": {"electron_barrier_ev": null, "hole_barrier_ev": null, "r2scan_gap_at_one_k_point_ev": 0.035}, "mean_of_all_stacks": {"electron_barrier_ev": null, "hole_barrier_ev": null, "percent_with_a_gap": 30.0}, "partly_crystallised": false, "strongest_bragg_peak_of_the_cations": 0.252, "mean_atom_of_the_channel_faces": {"bonds_to_insulator_anions": 2.062, "bonds_to_insulator_cations": 0.0, "bonds_along_the_face": 0.0, "share_with_under_four_bonds": 0.0}, "largest_force_left_ev_angstrom": 0.261, "quench_ps": 14.1, "structure_from_learned_potential": {"lattice_angstrom": [[10.88, 0.0, 0.0], [0.0, 10.88, 0.0], [0.0, 0.0, 32.554]], "sites_fractional": [["Si", 0.9789, 0.9685, 0.4217], ["Si", 0.2781, 0.2676, 0.4158], ["Si", 0.0639, 0.5115, 0.4311], ["Si", 0.219, 0.7404, 0.4158], ["Si", 0.5274, 0.0288, 0.4193], ["Si", 0.7329, 0.2393, 0.4207], ["Si", 0.4821, 0.4764, 0.4207], ["Si", 0.7612, 0.7688, 0.4233], ["Si", 0.1275, 0.3775, 0.3775], ["Si", 0.3817, 0.1244, 0.3753], ["Si", 0.1209, 0.8823, 0.3739], ["Si", 0.3732, 0.6251, 0.38], ["Si", 0.6249, 0.3762, 0.3768], ["Si", 0.8778, 0.1253, 0.3812], ["Si", 0.6261, 0.8758, 0.3784], ["Si", 0.8558, 0.6437, 0.3733], ["Si", 0.0, 0.2495, 0.3369], ["Si", 0.2518, 0.0032, 0.3342], ["Si", 0.9997, 0.7512, 0.3336], ["Si", 0.2518, 0.5022, 0.335], ["Si", 0.5033, 0.2517, 0.3337], ["Si", 0.7527, 0.0023, 0.3361], ["Si", 0.4984, 0.7498, 0.3368], ["Si", 0.749, 0.4989, 0.3349], ["Si", 0.125, 0.125, 0.2924], ["Si", 0.375, 0.375, 0.2924], ["Si", 0.125, 0.625, 0.2924], ["Si", 0.375, 0.875, 0.2924], ["Si", 0.625, 0.125, 0.2924], ["Si", 0.875, 0.375, 0.2924], ["Si", 0.625, 0.625, 0.2924], ["Si", 0.875, 0.875, 0.2924], ["Si", 0.0, 0.0, 0.2507], ["Si", 0.25, 0.25, 0.2507], ["Si", 0.0, 0.5, 0.2507], ["Si", 0.25, 0.75, 0.2507], ["Si", 0.5, 0.0, 0.2507], ["Si", 0.75, 0.25, 0.2507], ["Si", 0.5, 0.5, 0.2507], ["Si", 0.75, 0.75, 0.2507], ["Si", 0.125, 0.375, 0.2089], ["Si", 0.375, 0.125, 0.2089], ["Si", 0.125, 0.875, 0.2089], ["Si", 0.375, 0.625, 0.2089], ["Si", 0.625, 0.375, 0.2089], ["Si", 0.875, 0.125, 0.2089], ["Si", 0.625, 0.875, 0.2089], ["Si", 0.875, 0.625, 0.2089], ["Si", 0.0, 0.25, 0.1671], ["Si", 0.25, 0.0, 0.1671], ["Si", 0.0, 0.75, 0.1671], ["Si", 0.25, 0.5, 0.1671], ["Si", 0.5, 0.25, 0.1671], ["Si", 0.75, 0.0, 0.1671], ["Si", 0.5, 0.75, 0.1671], ["Si", 0.75, 0.5, 0.1671], ["Si", 0.125, 0.125, 0.1253], ["Si", 0.375, 0.375, 0.1253], ["Si", 0.125, 0.625, 0.1253], ["Si", 0.375, 0.875, 0.1253], ["Si", 0.625, 0.125, 0.1253], ["Si", 0.875, 0.375, 0.1253], ["Si", 0.625, 0.625, 0.1253], ["Si", 0.875, 0.875, 0.1253], ["Si", 0.0045, 0.9945, 0.0826], ["Si", 0.2527, 0.2478, 0.0828], ["Si", 0.0053, 0.4979, 0.0835], ["Si", 0.2542, 0.7458, 0.0816], ["Si", 0.5053, 0.9909, 0.0835], ["Si", 0.7522, 0.2485, 0.0851], ["Si", 0.4994, 0.5008, 0.0818], ["Si", 0.7517, 0.7484, 0.0815], ["Si", 0.1321, 0.3754, 0.0405], ["Si", 0.378, 0.1155, 0.0438], ["Si", 0.1294, 0.8707, 0.0391], ["Si", 0.3766, 0.6202, 0.0363], ["Si", 0.6302, 0.3736, 0.0433], ["Si", 0.8759, 0.1218, 0.0441], ["Si", 0.6241, 0.866, 0.0374], ["Si", 0.8852, 0.6258, 0.0414], ["Si", 0.9835, 0.2646, 0.0032], ["Si", 0.2748, 0.9791, 0.9977], ["Si", 0.0267, 0.726, 0.9953], ["Si", 0.2328, 0.5117, 0.9922], ["Si", 0.5231, 0.2234, 0.0051], ["Si", 0.7328, 0.0209, 0.0009], ["Si", 0.4779, 0.7631, 0.9898], ["Si", 0.7807, 0.4764, 0.003], ["O", 0.6971, 0.0474, 0.5152], ["Ga", 0.3215, 0.5033, 0.7027], ["O", 0.543, 0.5173, 0.4628], ["Ga", 0.5118, 0.6396, 0.8939], ["O", 0.4917, 0.5246, 0.6879], ["O", 0.1256, 0.8771, 0.7496], ["Ga", 0.195, 0.8718, 0.6947], ["Ga", 0.7499, 0.7947, 0.5958], ["O", 0.8286, 0.2529, 0.659], ["O", 0.0913, 0.6933, 0.6064], ["O", 0.5321, 0.4714, 0.912], ["O", 0.511, 0.7175, 0.9446], ["O", 0.1845, 0.9939, 0.8297], ["O", 0.2257, 0.1994, 0.4563], ["O", 0.3095, 0.28, 0.6176], ["O", 0.8687, 0.8698, 0.4322], ["O", 0.5814, 0.3021, 0.5863], ["O", 0.2201, 0.5151, 0.5566], ["O", 0.962, 0.0413, 0.7105], ["Ga", 0.434, 0.2152, 0.5842], ["O", 0.1322, 0.1895, 0.7628], ["O", 0.8399, 0.7276, 0.6344], ["O", 0.8089, 0.8576, 0.8785], ["O", 0.3747, 0.8221, 0.7989], ["Ge", 0.0861, 0.1419, 0.7127], ["O", 0.3826, 0.0661, 0.6125], ["O", 0.8786, 0.367, 0.9933], ["O", 0.8219, 0.7231, 0.8101], ["O", 0.9459, 0.2151, 0.8276], ["O", 0.2125, 0.0446, 0.6905], ["Ga", 0.4937, 0.8357, 0.6673], ["O", 0.4773, 0.9248, 0.549], ["Ga", 0.2231, 0.1201, 0.6363], ["Ga", 0.5023, 0.908, 0.8237], ["O", 0.6282, 0.1247, 0.9906], ["O", 0.1261, 0.426, 0.7832], ["Ge", 0.541, 0.0313, 0.5134], ["O", 0.8802, 0.8924, 0.5766], ["O", 0.2084, 0.28, 0.5404], ["O", 0.571, 0.7873, 0.8554], ["O", 0.7362, 0.0859, 0.7442], ["O", 0.7066, 0.1443, 0.8389], ["O", 0.3159, 0.3441, 0.7175], ["Ga", 0.2093, 0.86, 0.7981], ["O", 0.3399, 0.7778, 0.582], ["O", 0.1808, 0.6796, 0.8015], ["O", 0.7307, 0.5042, 0.5251], ["Ga", 0.0315, 0.0668, 0.8448], ["Ga", 0.9591, 0.9197, 0.7495], ["O", 0.4783, 0.9902, 0.4657], ["Ga", 0.9675, 0.2758, 0.5612], ["O", 0.066, 0.7755, 0.6784], ["O", 0.1669, 0.4839, 0.4659], ["O", 0.7975, 0.3463, 0.8903], ["O", 0.4537, 0.0567, 0.8429], ["Ga", 0.2747, 0.1627, 0.5069], ["O", 0.4435, 0.1633, 0.5286], ["Ga", 0.8446, 0.4282, 0.4871], ["O", 0.9519, 0.6026, 0.755], ["Ga", 0.2107, 0.68, 0.5645], ["Ga", 0.2964, 0.1355, 0.8503], ["O", 0.0488, 0.3577, 0.6035], ["O", 0.3841, 0.3652, 0.4307], ["Ga", 0.6898, 0.4356, 0.5745], ["O", 0.2282, 0.0329, 0.9547], ["O", 0.4058, 0.2524, 0.8826], ["Ga", 0.3598, 0.6479, 0.8086], ["Ge", 0.8035, 0.6705, 0.7586], ["O", 0.7042, 0.7145, 0.4644], ["Ga", 0.6813, 0.423, 0.7769], ["O", 0.9727, 0.5171, 0.6647], ["O", 0.3766, 0.8737, 0.9872], ["O", 0.2802, 0.4576, 0.9492], ["O", 0.2297, 0.5239, 0.6473], ["O", 0.5732, 0.9882, 0.6847], ["Ga", 0.5445, 0.6239, 0.733], ["O", 0.6515, 0.5903, 0.7777], ["Ga", 0.1098, 0.112, 0.9266], ["Ga", 0.4044, 0.3683, 0.9243], ["O", 0.6197, 0.3495, 0.8232], ["O", 0.1602, 0.9739, 0.6072], ["O", 0.8184, 0.8277, 0.7359], ["Ga", 0.8147, 0.0399, 0.5555], ["Ge", 0.5093, 0.7659, 0.5661], ["O", 0.922, 0.5125, 0.4463], ["Ga", 0.2116, 0.4103, 0.6025], ["O", 0.2509, 0.7941, 0.4611], ["O", 0.9257, 0.9835, 0.8021], ["Ge", 0.7307, 0.7444, 0.8538], ["O", 0.1032, 0.2265, 0.6661], ["Ga", 0.7978, 0.2158, 0.715], ["O", 0.9968, 0.0119, 0.8984], ["Ga", 0.7638, 0.0359, 0.801], ["Ge", 0.7923, 0.2863, 0.8417], ["Ga", 0.5129, 0.2263, 0.8387], ["O", 0.7404, 0.5331, 0.9601], ["O", 0.9787, 0.3925, 0.5209], ["O", 0.3977, 0.5774, 0.7587], ["O", 0.4493, 0.277, 0.9679], ["Ge", 0.7133, 0.2196, 0.6174], ["O", 0.0951, 0.6521, 0.4178], ["Ge", 0.4791, 0.1284, 0.6849], ["Ga", 0.0405, 0.8576, 0.5892], ["O", 0.5933, 0.2377, 0.6597], ["Ga", 0.1494, 0.4163, 0.5144], ["O", 0.9607, 0.1165, 0.5526], ["O", 0.7, 0.4817, 0.6333], ["O", 0.357, 0.2385, 0.8058], ["O", 0.3852, 0.6033, 0.8595], ["Ga", 0.9923, 0.3114, 0.7813], ["O", 0.0349, 0.2136, 0.961], ["O", 0.1531, 0.1763, 0.8758], ["O", 0.1134, 0.7994, 0.5385], ["O", 0.2469, 0.0051, 0.5242], ["O", 0.7763, 0.2942, 0.4644], ["O", 0.8076, 0.3127, 0.5826], ["O", 0.6362, 0.9268, 0.7885], ["Ga", 0.6652, 0.9211, 0.7307], ["O", 0.7952, 0.9765, 0.9597], ["O", 0.7442, 0.5936, 0.7115], ["O", 0.3359, 0.8043, 0.6776], ["O", 0.9502, 0.2859, 0.7257], ["O", 0.5711, 0.7804, 0.7157], ["Ga", 0.9795, 0.3431, 0.6559], ["O", 0.5707, 0.7907, 0.6187], ["O", 0.0467, 0.99, 0.4653], ["O", 0.6774, 0.3452, 0.7261], ["Ga", 0.1557, 0.8945, 0.4924], ["Ga", 0.6086, 0.4074, 0.6767], ["O", 0.4865, 0.6295, 0.5383], ["O", 0.9758, 0.7838, 0.9537], ["Ga", 0.3096, 0.9483, 0.5746], ["Ga", 0.813, 0.5902, 0.6608], ["O", 0.6279, 0.135, 0.4306], ["Ga", 0.2616, 0.3066, 0.7672], ["O", 0.1756, 0.5898, 0.7166], ["O", 0.8372, 0.3872, 0.7981], ["Ga", 0.8935, 0.8983, 0.9239], ["Ge", 0.1019, 0.6292, 0.659], ["O", 0.6696, 0.7658, 0.5486], ["O", 0.6894, 0.6077, 0.8785], ["Ga", 0.7017, 0.4672, 0.9112], ["Ga", 0.6156, 0.6197, 0.5002], ["O", 0.7151, 0.0696, 0.6022], ["Ge", 0.1055, 0.5828, 0.7655], ["O", 0.1279, 0.6186, 0.9845]]}, "structure_after_r2scan": {"lattice_angstrom": [[10.88, 0.0, 0.0], [0.0, 10.88, 0.0], [0.0, 0.0, 32.554]], "sites_fractional": [["Si", 0.9811, 0.9727, 0.4197], ["Si", 0.2817, 0.2715, 0.4146], ["Si", 0.066, 0.505, 0.4331], ["Si", 0.2169, 0.7377, 0.4158], ["Si", 0.529, 0.0254, 0.4185], ["Si", 0.7309, 0.2377, 0.421], ["Si", 0.4789, 0.4853, 0.4221], ["Si", 0.7687, 0.7698, 0.4196], ["Si", 0.128, 0.3774, 0.3771], ["Si", 0.3836, 0.1245, 0.3751], ["Si", 0.1231, 0.883, 0.3739], ["Si", 0.3724, 0.6272, 0.38], ["Si", 0.6243, 0.3805, 0.3793], ["Si", 0.8773, 0.1281, 0.3814], ["Si", 0.6276, 0.8755, 0.3766], ["Si", 0.8618, 0.6402, 0.3718], ["Si", 0.9998, 0.2499, 0.3365], ["Si", 0.2531, 0.0038, 0.3339], ["Si", 0.0027, 0.7524, 0.3333], ["Si", 0.2519, 0.5034, 0.3351], ["Si", 0.5055, 0.2543, 0.3343], ["Si", 0.7543, 0.0039, 0.3356], ["Si", 0.4982, 0.7493, 0.3361], ["Si", 0.7485, 0.4974, 0.335], ["Si", 0.125, 0.125, 0.2924], ["Si", 0.375, 0.375, 0.2924], ["Si", 0.125, 0.625, 0.2924], ["Si", 0.375, 0.875, 0.2924], ["Si", 0.625, 0.125, 0.2924], ["Si", 0.875, 0.375, 0.2924], ["Si", 0.625, 0.625, 0.2924], ["Si", 0.875, 0.875, 0.2924], ["Si", 0.0, 0.0, 0.2507], ["Si", 0.25, 0.25, 0.2507], ["Si", 0.0, 0.5, 0.2507], ["Si", 0.25, 0.75, 0.2507], ["Si", 0.5, 0.0, 0.2507], ["Si", 0.75, 0.25, 0.2507], ["Si", 0.5, 0.5, 0.2507], ["Si", 0.75, 0.75, 0.2507], ["Si", 0.125, 0.375, 0.2089], ["Si", 0.375, 0.125, 0.2089], ["Si", 0.125, 0.875, 0.2089], ["Si", 0.375, 0.625, 0.2089], ["Si", 0.625, 0.375, 0.2089], ["Si", 0.875, 0.125, 0.2089], ["Si", 0.625, 0.875, 0.2089], ["Si", 0.875, 0.625, 0.2089], ["Si", 0.0, 0.25, 0.1671], ["Si", 0.25, 0.0, 0.1671], ["Si", 0.0, 0.75, 0.1671], ["Si", 0.25, 0.5, 0.1671], ["Si", 0.5, 0.25, 0.1671], ["Si", 0.75, 0.0, 0.1671], ["Si", 0.5, 0.75, 0.1671], ["Si", 0.75, 0.5, 0.1671], ["Si", 0.125, 0.125, 0.1253], ["Si", 0.375, 0.375, 0.1253], ["Si", 0.125, 0.625, 0.1253], ["Si", 0.375, 0.875, 0.1253], ["Si", 0.625, 0.125, 0.1253], ["Si", 0.875, 0.375, 0.1253], ["Si", 0.625, 0.625, 0.1253], ["Si", 0.875, 0.875, 0.1253], ["Si", 0.0026, 0.9967, 0.0829], ["Si", 0.2504, 0.2494, 0.0828], ["Si", 0.002, 0.5004, 0.0836], ["Si", 0.2513, 0.7486, 0.0817], ["Si", 0.5014, 0.9936, 0.0829], ["Si", 0.7494, 0.251, 0.0852], ["Si", 0.4973, 0.5025, 0.082], ["Si", 0.7491, 0.75, 0.0816], ["Si", 0.1261, 0.3755, 0.0413], ["Si", 0.3731, 0.1186, 0.0427], ["Si", 0.125, 0.8727, 0.0392], ["Si", 0.3726, 0.6225, 0.0371], ["Si", 0.6251, 0.3746, 0.0432], ["Si", 0.8737, 0.1239, 0.0449], ["Si", 0.62, 0.8665, 0.0377], ["Si", 0.8801, 0.6272, 0.0413], ["Si", 0.9761, 0.268, 0.0035], ["Si", 0.2686, 0.9811, 0.9976], ["Si", 0.0222, 0.727, 0.9961], ["Si", 0.2261, 0.514, 0.9953], ["Si", 0.522, 0.2232, 0.0044], ["Si", 0.7315, 0.0211, 0.003], ["Si", 0.471, 0.7662, 0.9913], ["Si", 0.7741, 0.4781, 0.0034], ["O", 0.6946, 0.0256, 0.5149], ["Ga", 0.2956, 0.5255, 0.7059], ["O", 0.5245, 0.5423, 0.4652], ["Ga", 0.4925, 0.6424, 0.8956], ["O", 0.4611, 0.5431, 0.6872], ["O", 0.1069, 0.8843, 0.7487], ["Ga", 0.1773, 0.872, 0.6942], ["Ga", 0.7344, 0.7923, 0.5909], ["O", 0.792, 0.2627, 0.6565], ["O", 0.0678, 0.6959, 0.6064], ["O", 0.5153, 0.4737, 0.9105], ["O", 0.5019, 0.7187, 0.9456], ["O", 0.1612, 0.0076, 0.8269], ["O", 0.2227, 0.1995, 0.4538], ["O", 0.2695, 0.2824, 0.6178], ["O", 0.8737, 0.8712, 0.4294], ["O", 0.535, 0.3188, 0.5847], ["O", 0.197, 0.5063, 0.5606], ["O", 0.9415, 0.0469, 0.7106], ["Ga", 0.3866, 0.2342, 0.5757], ["O", 0.1034, 0.2039, 0.7581], ["O", 0.8195, 0.7189, 0.6293], ["O", 0.7957, 0.8605, 0.8809], ["O", 0.3539, 0.8353, 0.7995], ["Ge", 0.0713, 0.137, 0.7099], ["O", 0.358, 0.0781, 0.6074], ["O", 0.8725, 0.3706, 0.9922], ["O", 0.795, 0.739, 0.8104], ["O", 0.9301, 0.2256, 0.8261], ["O", 0.1943, 0.0449, 0.6874], ["Ga", 0.4766, 0.8417, 0.6656], ["O", 0.4654, 0.9079, 0.5479], ["Ga", 0.1958, 0.1216, 0.6317], ["Ga", 0.4826, 0.9214, 0.8244], ["O", 0.6284, 0.1246, 0.9919], ["O", 0.0972, 0.4359, 0.7821], ["Ge", 0.5381, 0.0145, 0.5131], ["O", 0.8605, 0.899, 0.5767], ["O", 0.2505, 0.2737, 0.5367], ["O", 0.5528, 0.8031, 0.856], ["O", 0.7136, 0.0976, 0.7419], ["O", 0.6925, 0.1525, 0.8381], ["O", 0.2901, 0.3635, 0.7174], ["Ga", 0.1881, 0.8697, 0.7981], ["O", 0.3251, 0.7626, 0.5775], ["O", 0.1588, 0.6904, 0.8031], ["O", 0.7294, 0.5047, 0.5226], ["Ga", 0.0098, 0.0757, 0.8458], ["Ga", 0.9381, 0.9267, 0.7496], ["O", 0.479, 0.9776, 0.4641], ["Ga", 0.925, 0.2976, 0.5679], ["O", 0.0406, 0.7901, 0.6766], ["O", 0.164, 0.4775, 0.4696], ["O", 0.7804, 0.3585, 0.8886], ["O", 0.43, 0.0712, 0.8412], ["Ga", 0.2871, 0.1461, 0.5003], ["O", 0.4464, 0.1475, 0.5252], ["Ga", 0.845, 0.423, 0.488], ["O", 0.9248, 0.6139, 0.7564], ["Ga", 0.1833, 0.6731, 0.5645], ["Ga", 0.2716, 0.1461, 0.8507], ["O", 0.0112, 0.3773, 0.609], ["O", 0.3846, 0.3694, 0.4317], ["Ga", 0.6311, 0.4622, 0.5706], ["O", 0.2182, 0.033, 0.9543], ["O", 0.3759, 0.2655, 0.8816], ["Ga", 0.3405, 0.6617, 0.8092], ["Ge", 0.7771, 0.6831, 0.7595], ["O", 0.715, 0.7178, 0.4615], ["Ga", 0.6519, 0.431, 0.7773], ["O", 0.9426, 0.5282, 0.6686], ["O", 0.3717, 0.8778, 0.9862], ["O", 0.2725, 0.456, 0.9525], ["O", 0.2008, 0.5374, 0.651], ["O", 0.5491, 0.9976, 0.6807], ["Ga", 0.527, 0.6356, 0.7321], ["O", 0.6283, 0.5994, 0.7781], ["Ga", 0.0959, 0.1105, 0.9278], ["Ga", 0.392, 0.3692, 0.9266], ["O", 0.5905, 0.3563, 0.8225], ["O", 0.1459, 0.9707, 0.604], ["O", 0.7942, 0.8397, 0.7359], ["Ga", 0.7962, 0.0511, 0.5586], ["Ge", 0.4931, 0.7459, 0.568], ["O", 0.9235, 0.506, 0.4475], ["Ga", 0.1767, 0.42, 0.6104], ["O", 0.2453, 0.7888, 0.4619], ["O", 0.9039, 0.9936, 0.8015], ["Ge", 0.7098, 0.755, 0.8558], ["O", 0.072, 0.2248, 0.6645], ["Ga", 0.7598, 0.2327, 0.7125], ["O", 0.9847, 0.0107, 0.8985], ["Ga", 0.7424, 0.0464, 0.799], ["Ge", 0.7765, 0.292, 0.8413], ["Ga", 0.4797, 0.2428, 0.8378], ["O", 0.728, 0.5365, 0.9608], ["O", 0.9792, 0.3788, 0.5222], ["O", 0.3768, 0.5951, 0.7585], ["O", 0.4611, 0.2688, 0.9632], ["Ge", 0.6714, 0.2395, 0.6138], ["O", 0.0972, 0.6445, 0.4184], ["Ge", 0.4481, 0.1336, 0.6805], ["Ga", 0.0217, 0.8595, 0.5883], ["O", 0.5582, 0.2492, 0.6585], ["Ga", 0.1511, 0.3995, 0.5169], ["O", 0.9364, 0.1358, 0.5632], ["O", 0.6624, 0.4903, 0.6339], ["O", 0.3252, 0.249, 0.8049], ["O", 0.3673, 0.6171, 0.8598], ["Ga", 0.9644, 0.3202, 0.7778], ["O", 0.0253, 0.2181, 0.9607], ["O", 0.1295, 0.1815, 0.8767], ["O", 0.0944, 0.7967, 0.5376], ["O", 0.2392, 0.999, 0.5225], ["O", 0.7745, 0.2901, 0.4652], ["O", 0.7606, 0.3351, 0.5794], ["O", 0.6105, 0.943, 0.787], ["Ga", 0.641, 0.9351, 0.7295], ["O", 0.7945, 0.9787, 0.9615], ["O", 0.7147, 0.6139, 0.7112], ["O", 0.3162, 0.8112, 0.6725], ["O", 0.9109, 0.3089, 0.7225], ["O", 0.5439, 0.7955, 0.7161], ["Ga", 0.9469, 0.3487, 0.6627], ["O", 0.558, 0.7908, 0.6176], ["O", 0.0456, 0.9932, 0.4643], ["O", 0.6404, 0.3592, 0.7253], ["Ga", 0.1454, 0.8887, 0.4914], ["Ga", 0.5688, 0.4178, 0.6758], ["O", 0.5086, 0.5836, 0.555], ["O", 0.9722, 0.781, 0.9533], ["Ga", 0.3017, 0.944, 0.5729], ["Ga", 0.7796, 0.5923, 0.6601], ["O", 0.6262, 0.1328, 0.4311], ["Ga", 0.2336, 0.319, 0.7662], ["O", 0.1489, 0.6112, 0.719], ["O", 0.8089, 0.39, 0.7963], ["Ga", 0.8858, 0.8958, 0.9256], ["Ge", 0.0681, 0.6387, 0.6604], ["O", 0.6482, 0.7576, 0.5435], ["O", 0.6678, 0.6158, 0.8785], ["Ga", 0.6847, 0.4753, 0.9121], ["Ga", 0.6324, 0.6255, 0.4981], ["O", 0.6789, 0.0882, 0.599], ["Ge", 0.0782, 0.5953, 0.7676], ["O", 0.1238, 0.6205, 0.9851]]}, "definitions": "The barrier for holes is the channel's valence edge less the insulator's, and that for electrons is the insulator's conduction edge less the channel's. By our own rule, the glass's valence edge passes over one filled level for every 20 anions, which in oxides usually puts it 0.2 to 0.7 eV under the highest, and with nitrogen can put it further. Its conduction edge passes over up to as many empty levels that are spread over fewer than ten atoms.", "notes_on_the_results": {"why_null": "Most of this design's stacks have no gap, so charge can cross their interfaces and pin the line-up. The mean barriers are left null, as are those of each stack with no gap."}, "run_times": ["r²SCAN and HSE06 on the channel's crystal in our DFT code (8 atoms): 26 s on 16 vCPUs (Intel Xeon).", "melt, quench and vibrations of the glass with PET-MAD, 6 runs (117 atoms): 2,057 to 2,194 s each on 4 vCPUs (AMD EPYC).", "r²SCAN relaxation of the glass in our DFT code, 6 runs (117 atoms): 357 to 441 s each on 16 vCPUs (Intel Xeon).", "levels of the glass in our DFT code, once with HSE06 and twice with dielectric-dependent PBE0, 6 runs (117 atoms): 506 to 1,132 s each on 16 vCPUs (Intel Xeon).", "melt and quench of the insulator on the channel with PET-MAD, 10 runs (234 atoms): 721 to 1,698 s each on 16 vCPUs (AMD EPYC, Intel Xeon).", "r²SCAN relaxation of the stack in our DFT code, 10 runs (234 atoms): 121 to 409 s each on 16 vCPUs (AMD EPYC, Intel Xeon)."]}